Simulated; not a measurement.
{"formula": "Ba2La2O5", "space_group": "Pnma", "property": "infrared spectrum", "method": {"name": "r²SCAN, from the harmonic vibrations at Γ and the Born charges", "program": "dft", "known_error": "In our tests of r²SCAN on 200 measured infrared and Raman lines of 41 crystals, half of the frequencies were within 1.6% and nine in ten within 7%, soft ones worst, but no intensity was compared with a measurement."}, "notes": ["By symmetry, the optical modes are 13Ag + 11B1g + 13B2g + 11B3g, seen in Raman spectra alone; 15B1u + 13B2u + 15B3u, seen in infrared spectra alone; and 14Au, seen in neither.", "Only a few kinds of bond are examined in naming a mode's motion, so it may also stretch others.", "The lines are at their harmonic, transverse frequencies. Stability away from Γ wasn't calculated. Intensities are areas, averaged over directions and for a mole of the formula as it's written. A relative one has the largest as 100, and is null where symmetry forbids the line. Brackets give the direction of the field that is absorbed. Only the main shares of the kinetic energy are given.", "The remaining notes are on the crystal's structure and ground state.", "The gap in r²SCAN is typically 20 to 30% too narrow, by our tests."], "caution": "Some of these results are doubtful; see the notes after them.", "values": {"infrared_active_lines": 43, "strongest_line_cm-1": 189, "its_intensity_km_per_mol": 843, "total_intensity_km_per_mol": 7804, "highest_polar_longitudinal_frequency_cm-1": 549, "lines": [{"frequency_cm-1": 34, "symmetry": "B2u (∥ b)", "relative_intensity": 0, "raman_active": false, "kinetic_energy": "Ba 51%, La 35%"}, {"frequency_cm-1": 40, "symmetry": "Au", "relative_intensity": null, "raman_active": false, "kinetic_energy": "Ba 51%, La 36%"}, {"frequency_cm-1": 40, "symmetry": "B3u (∥ a)", "relative_intensity": 3, "raman_active": false, "kinetic_energy": "Ba 60%, La 30%"}, {"frequency_cm-1": 49, "symmetry": "B2g", "relative_intensity": null, "raman_active": true, "kinetic_energy": "Ba 47%, La 45%"}, {"frequency_cm-1": 50, "symmetry": "Ag", "relative_intensity": null, "raman_active": true, "kinetic_energy": "La 47%, Ba 45%"}, {"frequency_cm-1": 56, "symmetry": "B1u (∥ c)", "relative_intensity": 2, "raman_active": false, "kinetic_energy": "Ba 73%, La 21%"}, {"frequency_cm-1": 57, "symmetry": "Au", "relative_intensity": null, "raman_active": false, "kinetic_energy": "Ba 82%"}, {"frequency_cm-1": 66, "symmetry": "Ag", "relative_intensity": null, "raman_active": true, "kinetic_energy": "Ba 51%, La 32%, O 17%"}, {"frequency_cm-1": 67, "symmetry": "B2u (∥ b)", "relative_intensity": 0, "raman_active": false, "kinetic_energy": "Ba 71%, La 21%"}, {"frequency_cm-1": 67, "symmetry": "B1g", "relative_intensity": null, "raman_active": true, "kinetic_energy": "O 38%, La 33%, Ba 29%"}, {"frequency_cm-1": 72, "symmetry": "B3u (∥ a)", "relative_intensity": 0, "raman_active": false, "kinetic_energy": "Ba 56%, La 31%"}, {"frequency_cm-1": 75, "symmetry": "Au", "relative_intensity": null, "raman_active": false, "kinetic_energy": "Ba 57%, La 36%"}, {"frequency_cm-1": 76, "symmetry": "B1g", "relative_intensity": null, "raman_active": true, "kinetic_energy": "Ba 97%"}, {"frequency_cm-1": 79, "symmetry": "B3g", "relative_intensity": null, "raman_active": true, "kinetic_energy": "Ba 92%"}, {"frequency_cm-1": 80, "symmetry": "B1u (∥ c)", "relative_intensity": 0, "raman_active": false, "kinetic_energy": "Ba 62%, La 34%"}, {"frequency_cm-1": 81, "symmetry": "Au", "relative_intensity": null, "raman_active": false, "kinetic_energy": "La 65%, Ba 27%"}, {"frequency_cm-1": 81, "symmetry": "B3u (∥ a)", "relative_intensity": 1, "raman_active": false, "kinetic_energy": "La 71%, Ba 17%"}, {"frequency_cm-1": 86, "symmetry": "B2g", "relative_intensity": null, "raman_active": true, "kinetic_energy": "Ba 77%, La 20%"}, {"frequency_cm-1": 91, "symmetry": "Ag", "relative_intensity": null, "raman_active": true, "kinetic_energy": "Ba 53%, La 27%, O 20%"}, {"frequency_cm-1": 93, "symmetry": "B1u (∥ c)", "relative_intensity": 1, "raman_active": false, "kinetic_energy": "La 56%, Ba 37%"}, {"frequency_cm-1": 97, "symmetry": "B1g", "relative_intensity": null, "raman_active": true, "kinetic_energy": "Ba 83%"}, {"frequency_cm-1": 100, "symmetry": "B3g", "relative_intensity": null, "raman_active": true, "kinetic_energy": "Ba 96%"}, {"frequency_cm-1": 102, "symmetry": "B3g", "relative_intensity": null, "raman_active": true, "kinetic_energy": "Ba 91%"}, {"frequency_cm-1": 103, "symmetry": "B2u (∥ b)", "relative_intensity": 4, "raman_active": false, "kinetic_energy": "Ba 51%, La 43%"}, {"frequency_cm-1": 104, "symmetry": "B1u (∥ c)", "relative_intensity": 13, "raman_active": false, "kinetic_energy": "La 53%, O 28%, Ba 19%"}, {"frequency_cm-1": 107, "symmetry": "Au", "relative_intensity": null, "raman_active": false, "kinetic_energy": "O 42%, Ba 31%, La 27%"}, {"frequency_cm-1": 108, "symmetry": "B3u (∥ a)", "relative_intensity": 0, "raman_active": false, "kinetic_energy": "La 71%, Ba 22%"}, {"frequency_cm-1": 108, "symmetry": "B2g", "relative_intensity": null, "raman_active": true, "kinetic_energy": "Ba 87%"}, {"frequency_cm-1": 113, "symmetry": "B2g", "relative_intensity": null, "raman_active": true, "kinetic_energy": "Ba 62%, La 31%"}, {"frequency_cm-1": 116, "symmetry": "B2u (∥ b)", "relative_intensity": 19, "raman_active": false, "kinetic_energy": "Ba 39%, O 33%, La 27%"}, {"frequency_cm-1": 116, "symmetry": "Ag", "relative_intensity": null, "raman_active": true, "kinetic_energy": "Ba 67%, O 20%"}, {"frequency_cm-1": 117, "symmetry": "B3g", "relative_intensity": null, "raman_active": true, "kinetic_energy": "La 76%"}, {"frequency_cm-1": 120, "symmetry": "B1g", "relative_intensity": null, "raman_active": true, "kinetic_energy": "Ba 57%, La 26%, O 17%"}, {"frequency_cm-1": 124, "symmetry": "B3u (∥ a)", "relative_intensity": 11, "raman_active": false, "kinetic_energy": "La 46%, Ba 39%"}, {"frequency_cm-1": 127, "symmetry": "B1u (∥ c)", "relative_intensity": 22, "raman_active": false, "kinetic_energy": "La 69%, O 16%, Ba 15%"}, {"frequency_cm-1": 131, "symmetry": "B2u (∥ b)", "relative_intensity": 0, "raman_active": false, "kinetic_energy": "La 78%"}, {"frequency_cm-1": 131, "symmetry": "Ag", "relative_intensity": null, "raman_active": true, "kinetic_energy": "O 41%, Ba 31%, La 28%"}, {"frequency_cm-1": 135, "symmetry": "B3u (∥ a)", "relative_intensity": 10, "raman_active": false, "kinetic_energy": "La 55%, Ba 29%, O 15%"}, {"frequency_cm-1": 141, "symmetry": "B1u (∥ c)", "relative_intensity": 0, "raman_active": false, "kinetic_energy": "La 63%, O 22%"}, {"frequency_cm-1": 142, "symmetry": "Au", "relative_intensity": null, "raman_active": false, "kinetic_energy": "O 47%, La 41%"}, {"frequency_cm-1": 142, "symmetry": "Ag", "relative_intensity": null, "raman_active": true, "kinetic_energy": "Ba 41%, O 39%, La 19%"}, {"frequency_cm-1": 144, "symmetry": "B1g", "relative_intensity": null, "raman_active": true, "kinetic_energy": "O 64%, Ba 19%, La 17%"}, {"frequency_cm-1": 146, "symmetry": "Au", "relative_intensity": null, "raman_active": false, "kinetic_energy": "La 79%"}, {"frequency_cm-1": 148, "symmetry": "B2g", "relative_intensity": null, "raman_active": true, "kinetic_energy": "La 67%, Ba 18%"}, {"frequency_cm-1": 149, "symmetry": "B2u (∥ b)", "relative_intensity": 27, "raman_active": false, "kinetic_energy": "O 58%, La 34%"}, {"frequency_cm-1": 159, "symmetry": "B1u (∥ c)", "relative_intensity": 17, "raman_active": false, "kinetic_energy": "O 49%, La 41%"}, {"frequency_cm-1": 167, "symmetry": "B3g", "relative_intensity": null, "raman_active": true, "kinetic_energy": "O 93%"}, {"frequency_cm-1": 170, "symmetry": "B3u (∥ a)", "relative_intensity": 3, "raman_active": false, "kinetic_energy": "O 52%, La 44%"}, {"frequency_cm-1": 171, "symmetry": "Au", "relative_intensity": null, "raman_active": false, "kinetic_energy": "O 50%, La 36%"}, {"frequency_cm-1": 173, "symmetry": "B2u (∥ b)", "relative_intensity": 22, "raman_active": false, "kinetic_energy": "O 67%, La 32%"}, {"frequency_cm-1": 173, "symmetry": "B2g", "relative_intensity": null, "raman_active": true, "kinetic_energy": "O 90%"}, {"frequency_cm-1": 176, "symmetry": "B1u (∥ c)", "relative_intensity": 21, "raman_active": false, "kinetic_energy": "La 56%, O 28%, Ba 17%"}, {"frequency_cm-1": 189, "symmetry": "B1g", "relative_intensity": null, "raman_active": true, "kinetic_energy": "O 94%"}, {"frequency_cm-1": 189, "symmetry": "B3u (∥ a)", "relative_intensity": 100, "raman_active": false, "kinetic_energy": "O 82%, La 18%"}, {"frequency_cm-1": 196, "symmetry": "Ag", "relative_intensity": null, "raman_active": true, "kinetic_energy": "O 95%"}, {"frequency_cm-1": 197, "symmetry": "B2u (∥ b)", "relative_intensity": 1, "raman_active": false, "kinetic_energy": "La 51%, O 27%, Ba 22%"}, {"frequency_cm-1": 197, "symmetry": "B3u (∥ a)", "relative_intensity": 6, "raman_active": false, "kinetic_energy": "O 41%, La 36%, Ba 23%"}, {"frequency_cm-1": 210, "symmetry": "Au", "relative_intensity": null, "raman_active": false, "kinetic_energy": "O 63%, La 32%"}, {"frequency_cm-1": 213, "symmetry": "Au", "relative_intensity": null, "raman_active": false, "kinetic_energy": "O 76%, La 18%", "motion": "stretches La–O"}, {"frequency_cm-1": 219, "symmetry": "B1u (∥ c)", "relative_intensity": 80, "raman_active": false, "kinetic_energy": "O 73%, La 24%"}, {"frequency_cm-1": 227, "symmetry": "B3g", "relative_intensity": null, "raman_active": true, "kinetic_energy": "O 99%"}, {"frequency_cm-1": 233, "symmetry": "B2u (∥ b)", "relative_intensity": 72, "raman_active": false, "kinetic_energy": "O 90%"}, {"frequency_cm-1": 237, "symmetry": "B1u (∥ c)", "relative_intensity": 14, "raman_active": false, "kinetic_energy": "O 84%", "motion": "stretches La–O"}, {"frequency_cm-1": 240, "symmetry": "B1g", "relative_intensity": null, "raman_active": true, "kinetic_energy": "O 90%"}, {"frequency_cm-1": 243, "symmetry": "Ag", "relative_intensity": null, "raman_active": true, "kinetic_energy": "O 77%, La 22%"}, {"frequency_cm-1": 244, "symmetry": "B2u (∥ b)", "relative_intensity": 57, "raman_active": false, "kinetic_energy": "O 92%", "motion": "stretches La–O"}, {"frequency_cm-1": 244, "symmetry": "B3g", "relative_intensity": null, "raman_active": true, "kinetic_energy": "O 98%"}, {"frequency_cm-1": 245, "symmetry": "B3u (∥ a)", "relative_intensity": 23, "raman_active": false, "kinetic_energy": "O 75%, La 24%"}, {"frequency_cm-1": 246, "symmetry": "B2g", "relative_intensity": null, "raman_active": true, "kinetic_energy": "O 95%"}, {"frequency_cm-1": 256, "symmetry": "Ag", "relative_intensity": null, "raman_active": true, "kinetic_energy": "O 96%"}, {"frequency_cm-1": 261, "symmetry": "Au", "relative_intensity": null, "raman_active": false, "kinetic_energy": "O 96%"}, {"frequency_cm-1": 263, "symmetry": "B1u (∥ c)", "relative_intensity": 0, "raman_active": false, "kinetic_energy": "O 86%"}, {"frequency_cm-1": 264, "symmetry": "B2g", "relative_intensity": null, "raman_active": true, "kinetic_energy": "O 89%"}, {"frequency_cm-1": 265, "symmetry": "B3g", "relative_intensity": null, "raman_active": true, "kinetic_energy": "O 98%"}, {"frequency_cm-1": 272, "symmetry": "B3u (∥ a)", "relative_intensity": 5, "raman_active": false, "kinetic_energy": "O 91%"}, {"frequency_cm-1": 273, "symmetry": "B1g", "relative_intensity": null, "raman_active": true, "kinetic_energy": "O 99%"}, {"frequency_cm-1": 281, "symmetry": "B2g", "relative_intensity": null, "raman_active": true, "kinetic_energy": "O 98%"}, {"frequency_cm-1": 286, "symmetry": "B2u (∥ b)", "relative_intensity": 45, "raman_active": false, "kinetic_energy": "O 94%"}, {"frequency_cm-1": 293, "symmetry": "Au", "relative_intensity": null, "raman_active": false, "kinetic_energy": "O 99%"}, {"frequency_cm-1": 294, "symmetry": "B1g", "relative_intensity": null, "raman_active": true, "kinetic_energy": "O 97%"}, {"frequency_cm-1": 308, "symmetry": "Ag", "relative_intensity": null, "raman_active": true, "kinetic_energy": "O 96%"}, {"frequency_cm-1": 315, "symmetry": "B2u (∥ b)", "relative_intensity": 0, "raman_active": false, "kinetic_energy": "O 96%", "motion": "stretches La–O"}, {"frequency_cm-1": 315, "symmetry": "B3u (∥ a)", "relative_intensity": 75, "raman_active": false, "kinetic_energy": "O 96%", "motion": "stretches La–O"}, {"frequency_cm-1": 319, "symmetry": "B1u (∥ c)", "relative_intensity": 20, "raman_active": false, "kinetic_energy": "O 97%", "motion": "stretches La–O"}, {"frequency_cm-1": 332, "symmetry": "B1u (∥ c)", "relative_intensity": 95, "raman_active": false, "kinetic_energy": "O 96%", "motion": "stretches La–O"}, {"frequency_cm-1": 333, "symmetry": "Au", "relative_intensity": null, "raman_active": false, "kinetic_energy": "O 96%", "motion": "stretches La–O"}, {"frequency_cm-1": 334, "symmetry": "B3u (∥ a)", "relative_intensity": 56, "raman_active": false, "kinetic_energy": "O 92%", "motion": "stretches La–O"}, {"frequency_cm-1": 336, "symmetry": "Ag", "relative_intensity": null, "raman_active": true, "kinetic_energy": "O 93%", "motion": "stretches La–O"}, {"frequency_cm-1": 348, "symmetry": "B1u (∥ c)", "relative_intensity": 29, "raman_active": false, "kinetic_energy": "O 92%", "motion": "stretches La–O"}, {"frequency_cm-1": 349, "symmetry": "B2g", "relative_intensity": null, "raman_active": true, "kinetic_energy": "O 92%", "motion": "stretches La–O"}, {"frequency_cm-1": 353, "symmetry": "B3g", "relative_intensity": null, "raman_active": true, "kinetic_energy": "O 95%", "motion": "stretches La–O"}, {"frequency_cm-1": 356, "symmetry": "Au", "relative_intensity": null, "raman_active": false, "kinetic_energy": "O 89%", "motion": "stretches La–O"}, {"frequency_cm-1": 365, "symmetry": "Ag", "relative_intensity": null, "raman_active": true, "kinetic_energy": "O 100%", "motion": "stretches La–O"}, {"frequency_cm-1": 365, "symmetry": "B1g", "relative_intensity": null, "raman_active": true, "kinetic_energy": "O 100%", "motion": "stretches La–O"}, {"frequency_cm-1": 366, "symmetry": "B3u (∥ a)", "relative_intensity": 0, "raman_active": false, "kinetic_energy": "O 89%"}, {"frequency_cm-1": 370, "symmetry": "B3g", "relative_intensity": null, "raman_active": true, "kinetic_energy": "O 95%", "motion": "stretches La–O"}, {"frequency_cm-1": 370, "symmetry": "B2g", "relative_intensity": null, "raman_active": true, "kinetic_energy": "O 99%"}, {"frequency_cm-1": 418, "symmetry": "B2u (∥ b)", "relative_intensity": 65, "raman_active": false, "kinetic_energy": "O 87%", "motion": "stretches La–O"}, {"frequency_cm-1": 525, "symmetry": "B3u (∥ a)", "relative_intensity": 6, "raman_active": false, "kinetic_energy": "O 96%", "motion": "stretches La–O"}, {"frequency_cm-1": 529, "symmetry": "Ag", "relative_intensity": null, "raman_active": true, "kinetic_energy": "O 98%", "motion": "stretches La–O"}, {"frequency_cm-1": 536, "symmetry": "B1g", "relative_intensity": null, "raman_active": true, "kinetic_energy": "O 90%", "motion": "stretches La–O"}, {"frequency_cm-1": 541, "symmetry": "B2g", "relative_intensity": null, "raman_active": true, "kinetic_energy": "O 100%", "motion": "stretches La–O"}, {"frequency_cm-1": 547, "symmetry": "B1u (∥ c)", "relative_intensity": 0, "raman_active": false, "kinetic_energy": "O 99%", "motion": "stretches La–O"}, {"frequency_cm-1": 565, "symmetry": "B3g", "relative_intensity": null, "raman_active": true, "kinetic_energy": "O 99%", "motion": "stretches La–O"}, {"frequency_cm-1": 570, "symmetry": "B2g", "relative_intensity": null, "raman_active": true, "kinetic_energy": "O 100%", "motion": "stretches La–O"}]}, "structure": {"cell": {"a": 6.579, "b": 17.229, "c": 6.58}, "sites": [["Ba", "8d", 0.0437, 0.1115, 0.4847], ["La", "4a", 0, 0, 0], ["La", "4c", 0.0596, 0.25, 0.9545], ["O", "4c", 0.4094, 0.25, 0.8643], ["O", "8d", 0.0501, 0.6396, 0.8991], ["O", "8d", 0.2044, 0.5255, 0.2956]], "relaxed_in": "r²SCAN", "starting_structure": "a calculated one from the Alexandria database"}, "ground_state": {"method": "r²SCAN", "program": "dft", "energy_above_hull_meV_per_atom": 70, "magnetic_order": "none"}, "notes_on_the_results": {"notes": ["The second strongest line, at 332 cm⁻¹, is 95% as strong as the strongest, so a small error could make them change places.", "The Born charges, as means over directions and each element's atoms, are 2.63 for Ba, 3.94 for La and −2.63 for O. A line's dipole needn't follow from the mean Born charges, since their principal values run from −3.81 to −1.86 for O.", "The remaining notes are on the crystal's structure and ground state.", "Another structure of this formula, one built by analogy in space group Pbam, lies 12 meV per atom below the crystal."]}, "run_times": {"this_property": ["r²SCAN DFPT Γ-point phonons, permittivity and Born charges with their ground state (36 atoms, 18 k-points, further k-points of its own for the field's response): 5.1 min on 16 vCPUs (AMD EPYC)."]}}